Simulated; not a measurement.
{"formula": "K3NbS4", "space_group": "Pnma", "property": "surface energy and band edges", "of": {"face": "(0 1 0)", "termination": "K, with S at 0.30 Å beneath it as cut"}, "method": {"name": "r²SCAN+rVV10 on a slab, with HSE06 for the band edges that are marked so", "program": "dft", "known_error": "In our tests on ten faces, ionisation energies were on average 0.4 eV off in HSE06 and 0.8 in r²SCAN, and up to 1.1 and 1.7 too low (MgO), and seven faces' affinities 0.3 and 0.4 eV off on average, and up to 0.9 and 1.2; the surface energy is untested."}, "notes": ["The cut breaks 18.5 K–S (3.21 to 3.66 Å) bonds per nm², for the two new faces together.", "The slab is bare and stoichiometric. A learned potential (PET-OMat) chose its cut and starting positions, from which r²SCAN+rVV10 relaxed it, with its middle held. A reconstruction may have been missed.", "The remaining notes are on the crystal's structure and ground state.", "The gap in r²SCAN+rVV10 is typically 20 to 30% too narrow, by our tests."], "values": {"surface_energy_J_per_m2": 0.32, "ionisation_energy_eV": 4.49, "electron_affinity_eV": 1.81, "ionisation_energy_hse06_eV": 4.82, "electron_affinity_hse06_eV": 1.51, "gap_at_face_eV": 2.68, "tensile_surface_stress_averaged_over_directions_N_per_m": 0.2, "outer_atoms_move_out_from_slab_middle_A": {"K": -0.17}}, "structure": {"cell": {"a": 9.24, "b": 10.614, "c": 9.349}, "sites": [["K", "4c", 0.1346, 0.25, 0.0827], ["K", "8d", 0.0564, 0.5443, 0.289], ["Nb", "4c", 0.2138, 0.25, 0.5139], ["S", "4c", 0.1916, 0.25, 0.7561], ["S", "4c", 0.4879, 0.25, 0.0852], ["S", "8d", 0.1661, 0.5726, 0.9479]], "relaxed_in": "r²SCAN+rVV10", "starting_structure": "a calculated one from the Materials Project", "slab": {"atoms": 64, "thickness_A": 21.2, "surface_cell": {"a": 9.24, "b": 9.35, "gamma": 90.0}}}, "ground_state": {"method": "r²SCAN+rVV10", "program": "dft", "energy_above_hull_meV_per_atom": 0, "magnetic_order": "none"}, "run_times": {"this_property": ["The learned potential PET-OMat, first guess at the structure, which DFT may not use (32 atoms): 14 s on 4 vCPUs (AMD EPYC).", "The learned potential PET-OMat, screening and relaxations of candidate slabs, 3 runs (at most 128 atoms): from 51 s (1 face) to 12 min (14 faces) on 16 vCPUs (AMD EPYC), summing to 15 min.", "r²SCAN+rVV10 relaxation in a fixed cell, 12 runs (4 k-points, cell with vacuum): from 36 s (32 atoms, 6 steps) to 2.0 min (96 atoms, 6 steps) on 16 vCPUs (Intel Xeon), summing to 16 min.", "r²SCAN+rVV10 single point, 21 runs: from 14 s (32 atoms, 18 k-points) to 2.2 min (96 atoms, 6 k-points, cell with vacuum) on 16 vCPUs, summing to 15 min.", "r²SCAN+rVV10 single point with band energies, 7 runs: from 12 s (32 atoms, 3×3×3 k-mesh, bands at 1 k-point) to 2.9 min (96 atoms, 6 k-points, bands at 12 k-points, cell with vacuum) on 16 vCPUs (Intel Xeon), summing to 12 min.", "r²SCAN+rVV10 single point with band energies (32 atoms, 8 k-points, bands at 1 k-point): 20 s on 4 vCPUs (Intel Xeon).", "HSE06 single point (32 atoms, 8 k-points): 25 s on 32 vCPUs (Intel Xeon).", "HSE06 single point, 6 runs (cell with vacuum): from 64 s (32 atoms, 4 k-points) to 4.8 min (64 atoms, 4 k-points) on 16 vCPUs (Intel Xeon), summing to 18 min.", "Together these used 20 vCPU-hours.", "These runs were for 6 cuts of its faces together."]}}